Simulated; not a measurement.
{"formula": "Sr5PbP2", "space_group": "I4/mcm", "property": "band gap", "method": {"name": "HSE06, without phonons or spin–orbit coupling, but for the values that name the coupling", "program": "dft", "known_error": "In our tests HSE06 closed several narrow gaps, of up to 0.3 eV, and an optical one of 0.75 eV. A zero can also be false where the real crystal has a lower symmetry."}, "caution": "The crystal's structure or ground state is in some doubt; see the notes after the results.", "values": {"band_gap_eV": 0.0, "band_gap_with_spin_orbit_eV": 0.0}, "structure": {"cell": {"a": 8.333, "c": 15.094}, "sites": [["Sr", "4c", 0, 0, 0], ["Sr", "16l", 0.1567, 0.6567, 0.1282], ["Pb", "4a", 0, 0, 0.25], ["P", "8h", 0.3455, 0.8455, 0]], "relaxed_in": "r²SCAN+rVV10", "starting_structure": "a guess, made by putting other elements into another crystal's structure, and relaxing or resizing it with learned potentials"}, "ground_state": {"method": "r²SCAN+rVV10", "program": "dft", "energy_above_hull_meV_per_atom": 0, "band_gap_eV": 0.0, "band_gap_with_spin_orbit_eV": 0.0, "magnetic_order": "none"}, "notes_on_the_results": {"notes": ["The bands touch, cross or nearly do, so any gap is under 0.05 eV.", "The band edges aren't followed once the gap has closed, so how far the bands overlap or have crossed is unknown.", "When HSE06 is made self-consistent with spin–orbit coupling, any gap is still under 0.05 eV.", "The remaining notes are on the crystal's structure and ground state.", "The ground state's bands, in r²SCAN+rVV10, touch or overlap only slightly, and that functional can close a real gap.", "Spin–orbit coupling takes the ground state's density of states at the Fermi level from 0.04 to 0.15 per eV per atom."]}, "run_times": {"this_property": ["HSE06 single point with band energies (16 atoms, 32 k-points, bands at 4 k-points): 45 s on 16 vCPUs (AMD EPYC).", "HSE06+SOC single point with band energies (16 atoms, 32 k-points, bands at 2 k-points): 4.1 min on 32 vCPUs (Intel Xeon).", "Together these used 2.4 vCPU-hours."]}}